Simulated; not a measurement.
{"material": "amorphous SiO₂/largely crystalline HfO₂ with an oxide layer of 75% La and 25% Ba", "family": "dipole layers between amorphous silica and largely crystalline hafnia", "design": {"dopant": "La", "codopant": "Ba", "share": 25}, "added_cations_1e14_per_cm2": {"Ba": 1.81, "La": 5.44}, "method": "Learned potentials made this structure. NEP89 quenched the two films, and PET-MAD relaxed them, and then, with every mass set to 25 u, melted the middle of the stack at 5000 K, held it at 3200 K for 4.5 ps, cooled it to 1400 K in 9 ps and then to 100 K, and relaxed it. r²SCAN at 500 eV (PAW, Γ point, dipole correction) then relaxed it for up to 12 steps, towards 0.12 eV/Å. Atoms tagged 0 stayed where the potentials put them, and those tagged 2 moved as one body. The undoped stacks' and crystalline oxides' values were calculated beforehand in the DFT code, with the same PAW files. A threshold shift is the vacuum step of a blank, which is the same stack with a layer of HfO₂, less this stack's.", "check_against_measurements": "This method missed its check: for six elements, differences between mean shifts were 0.32 V off, where 0.25 was allowed and predicting no change gives 0.44. That supports a large change's direction, and not its size. The other quantities are unchecked. No measured shift was compared for Ba.", "limits": "There is no silicon channel, gate metal or fixed charge, and the layer was put at the interface by hand. The potentials have no explicit long-range electrostatics. PET-MAD's energies favour large dipoles more than r²SCAN's do, so it probably exaggerates differences between layers. The slab's free faces can set its gap. The melt's height is fixed by an assumed volume for each oxide, which the added thickness mostly repeats.", "note": "This is one small glass. Its step scatters from glass to glass by 0.6 to 1.2 V, depending on the layer, so only the mean of many is a prediction. A state's shares are as the DFT code divides it among the atoms, and another division would give other shares.", "zero_of_the_shifts": "The blank only adds HfO₂ to HfO₂, which should shift nothing, yet its vacuum step lies 0.26 ± 0.05 V from that of the stack with no layer, for an unknown cause. So the zero of these shifts is unsure by about that much, and those from the blank were mostly more negative than the measured ones.", "threshold_shift_of_all_cells_V": {"mean": -0.888, "standard_error": 0.074, "cells": 128, "mean_from_the_stack_with_no_layer": -0.624}, "r2SCAN": {"vacuum_step_hafnia_less_silica_eV": 0.543, "slab_gap_eV": 3.087, "highest_filled_state_shares": {"O": 0.93, "Si": 0.0, "Hf": 0.05, "Ba": 0.01, "La": 0.01}, "lowest_empty_state_shares": {"O": 0.62, "Si": 0.37, "Hf": 0.0, "Ba": 0.0, "La": 0.01}, "threshold_shift_V": -2.036, "largest_force_left_eV_per_angstrom": 0.111, "dopants": {"Ba": {"effective_coordination_number": 5.81, "oxygen_bond_angstrom": 2.747, "share_of_its_oxygens_on_Si": 0.3, "share_of_its_oxygens_on_Hf": 0.7}, "La": {"effective_coordination_number": 5.02, "oxygen_bond_angstrom": 2.396, "share_of_its_oxygens_on_Si": 0.32, "share_of_its_oxygens_on_Hf": 0.68}}, "Si_O_Si_bridges": 41, "oxygens_on_one_Si": 12, "O_O_bonds": 0}, "HSE06_on_that_structure": {"vacuum_step_hafnia_less_silica_eV": 0.506, "slab_gap_eV": 4.057}, "structure_from_the_learned_potentials": {"cell_angstrom": [10.5, 10.5, 30.0], "elements": "O Si Si O O Si Si O O Si O O Si O O O O O Si O O O O O O O O O Si O O Si O O O Si Si O O O Si O O O Si O O Si O O Si Si Si O Si O O O O Si O O Si Si Si O Si Si O O O O Hf Hf O Hf Hf O O O Hf Hf O O O O O O O O O O Hf O O O Hf Hf Hf O O O O O O Hf O Hf O O O O O O O O O Hf Hf Hf O O O Hf O O O Hf O O Hf Hf Hf O O Hf O O Hf O O Hf O Hf Ba O La La O Ba O O O O La O O La La La O O O", "tags": "1000101111101001001100001010101011101111000010000101110001101010001001101211121122121222121222211212211122211212112222212111111212112122221111221111111111111111111", "positions_angstrom": [[0.948, 8.329, 10.034], [2.773, 7.508, 6.35], [5.548, 6.995, 7.154], [3.584, 1.217, 8.095], [5.83, 10.239, 13.828], [3.217, 6.475, 8.861], [10.343, 4.89, 10.865], [4.421, 4.191, 15.071], [3.258, 0.292, 10.73], [9.365, 10.485, 13.934], [8.381, 2.544, 9.314], [2.497, 7.604, 7.95], [6.663, 0.767, 14.762], [8.548, 8.969, 6.192], [0.393, 4.509, 6.929], [3.618, 5.306, 12.731], [6.854, 7.806, 7.666], [10.115, 5.268, 9.292], [3.603, 1.348, 9.682], [5.113, 7.474, 11.976], [9.142, 8.653, 8.763], [6.147, 5.694, 6.393], [2.276, 0.732, 5.963], [8.913, 0.657, 7.729], [8.186, 1.068, 14.249], [10.33, 0.14, 5.585], [5.893, 2.2, 14.864], [8.212, 4.478, 7.636], [1.443, 7.47, 11.292], [4.796, 1.503, 5.813], [8.791, 4.466, 11.287], [2.027, 4.667, 6.883], [2.92, 6.716, 10.511], [10.166, 0.043, 10.244], [4.097, 2.796, 10.079], [0.05, 9.358, 9.183], [5.356, 3.803, 9.871], [0.337, 0.538, 13.711], [8.788, 9.812, 12.445], [9.14, 9.258, 15.01], [6.69, 4.342, 7.093], [7.545, 0.778, 5.469], [4.416, 7.71, 6.198], [2.776, 3.269, 6.473], [8.849, 0.308, 11.16], [5.593, 3.934, 8.236], [2.401, 5.958, 5.915], [9.656, 5.201, 7.744], [9.346, 6.672, 7.133], [8.773, 1.848, 11.724], [8.824, 0.057, 6.197], [4.304, 2.54, 15.209], [3.536, 5.417, 14.39], [0.362, 6.291, 11.575], [1.202, 10.078, 6.29], [2.55, 5.073, 8.371], [4.798, 6.534, 8.515], [0.804, 3.725, 11.331], [4.961, 5.19, 10.543], [6.364, 1.635, 6.226], [6.519, 3.201, 10.825], [6.475, 1.238, 7.808], [8.139, 3.068, 10.843], [3.366, 1.736, 6.58], [7.773, 1.135, 8.792], [0.888, 9.844, 7.881], [4.28, 6.21, 11.592], [8.456, 7.984, 7.458], [6.737, 3.186, 5.981], [3.248, 1.926, 14.123], [7.572, 0.188, 10.101], [1.851, 8.677, 5.697], [4.599, 3.051, 20.445], [4.504, 2.141, 24.105], [6.593, 7.715, 19.63], [8.026, 3.48, 20.275], [5.904, 5.866, 19.289], [2.753, 0.993, 24.529], [8.189, 10.048, 18.636], [0.298, 1.357, 17.322], [2.751, 10.058, 23.002], [6.256, 10.057, 23.0], [6.915, 0.226, 16.279], [4.504, 3.394, 22.523], [9.801, 9.936, 20.871], [6.256, 8.684, 24.47], [9.754, 8.683, 24.481], [8.015, 8.646, 22.519], [4.16, 6.781, 19.971], [2.752, 6.245, 24.531], [3.45, 9.597, 15.617], [4.504, 0.669, 22.714], [9.751, 4.803, 23.006], [8.003, 5.922, 22.711], [6.255, 0.992, 24.528], [2.625, 7.205, 16.95], [9.751, 6.0, 18.827], [4.503, 7.392, 24.102], [9.961, 3.19, 17.033], [0.996, 8.646, 22.519], [8.006, 3.396, 22.522], [1.356, 1.514, 19.703], [9.148, 7.561, 17.56], [6.506, 2.186, 20.277], [1.003, 0.673, 22.713], [2.75, 4.805, 23.009], [4.502, 5.919, 22.716], [0.88, 3.264, 20.432], [2.743, 4.119, 20.744], [6.255, 3.434, 24.476], [5.196, 6.288, 17.467], [8.006, 0.672, 22.71], [9.554, 2.148, 20.499], [9.581, 5.178, 16.934], [1.002, 3.394, 22.526], [2.749, 8.685, 24.47], [6.254, 6.244, 24.529], [8.006, 2.139, 24.104], [6.254, 4.806, 23.005], [4.357, 7.98, 16.519], [4.505, 8.644, 22.519], [4.816, 4.112, 18.81], [6.541, 8.074, 15.987], [8.088, 8.975, 16.759], [7.829, 5.127, 18.985], [0.712, 9.588, 18.718], [8.398, 2.539, 18.181], [8.005, 7.392, 24.101], [1.134, 6.714, 19.369], [9.749, 3.432, 24.48], [7.998, 8.881, 20.389], [0.852, 8.458, 20.318], [1.0, 7.393, 24.103], [0.669, 4.084, 18.551], [9.75, 6.24, 24.531], [9.754, 10.054, 23.004], [9.753, 0.988, 24.531], [1.001, 5.92, 22.715], [4.585, 8.695, 20.237], [4.108, 1.416, 19.476], [1.958, 8.174, 12.592], [9.999, 0.729, 19.101], [2.753, 3.434, 24.481], [1.003, 2.139, 24.108], [0.109, 6.764, 15.086], [4.025, 2.026, 16.705], [1.044, 2.888, 13.542], [6.879, 7.966, 13.507], [9.783, 4.684, 20.796], [7.033, 5.089, 15.94], [9.408, 7.466, 20.287], [6.207, 9.877, 20.886], [2.01, 5.044, 14.72], [2.725, 9.364, 20.731], [2.596, 0.433, 17.887], [6.214, 4.63, 20.955], [4.547, 9.302, 18.281], [3.34, 10.005, 13.488], [2.833, 5.45, 18.281], [6.102, 1.094, 18.306], [10.054, 3.255, 15.088], [4.33, 6.791, 14.746], [8.139, 6.432, 14.165]]}, "structure_after_r2SCAN": {"cell_angstrom": [10.5, 10.5, 30.0], "elements": "O Si Si O O Si Si O O Si O O Si O O O O O Si O O O O O O O O O Si O O Si O O O Si Si O O O Si O O O Si O O Si O O Si Si Si O Si O O O O Si O O Si Si Si O Si Si O O O O Hf Hf O Hf Hf O O O Hf Hf O O O O O O O O O O Hf O O O Hf Hf Hf O O O O O O Hf O Hf O O O O O O O O O Hf Hf Hf O O O Hf O O O Hf O O Hf Hf Hf O O Hf O O Hf O O Hf O Hf Ba O La La O Ba O O O O La O O La La La O O O", "tags": "1000101111101001001100001010101011101111000010000101110001101010001001101211121122121222121222211212211122211212112222212111111212112122221111221111111111111111111", "positions_angstrom": [[0.915, 8.28, 9.988], [2.773, 7.508, 6.35], [5.548, 6.995, 7.154], [3.584, 1.217, 8.095], [5.554, 10.329, 13.689], [3.217, 6.475, 8.861], [10.346, 4.854, 10.844], [4.057, 4.185, 15.117], [3.068, 0.247, 10.676], [9.143, 10.489, 13.941], [8.376, 2.543, 9.304], [2.497, 7.604, 7.95], [6.391, 0.837, 14.642], [8.548, 8.969, 6.192], [0.393, 4.509, 6.929], [3.481, 5.208, 12.686], [6.854, 7.806, 7.666], [10.115, 5.268, 9.292], [3.535, 1.304, 9.684], [5.016, 7.395, 11.902], [9.142, 8.653, 8.763], [6.147, 5.694, 6.393], [2.276, 0.732, 5.963], [8.913, 0.657, 7.729], [7.933, 1.068, 14.127], [10.33, 0.14, 5.585], [5.64, 2.287, 14.712], [8.212, 4.478, 7.636], [1.392, 7.434, 11.262], [4.796, 1.503, 5.813], [8.795, 4.457, 11.28], [2.027, 4.667, 6.883], [2.856, 6.68, 10.491], [10.155, 0.031, 10.248], [4.144, 2.694, 10.095], [0.05, 9.358, 9.183], [5.337, 3.768, 9.87], [0.129, 0.515, 13.741], [8.679, 9.793, 12.414], [8.845, 9.271, 14.993], [6.69, 4.342, 7.093], [7.545, 0.778, 5.469], [4.416, 7.71, 6.198], [2.776, 3.269, 6.473], [8.826, 0.293, 11.155], [5.593, 3.934, 8.236], [2.401, 5.958, 5.915], [9.656, 5.201, 7.744], [9.346, 6.672, 7.133], [8.771, 1.837, 11.698], [8.824, 0.057, 6.197], [4.05, 2.529, 15.148], [3.225, 5.375, 14.326], [0.329, 6.253, 11.554], [1.202, 10.078, 6.29], [2.55, 5.073, 8.371], [4.798, 6.534, 8.515], [0.784, 3.66, 11.239], [4.837, 5.13, 10.502], [6.364, 1.635, 6.226], [6.524, 3.223, 10.818], [6.475, 1.238, 7.808], [8.138, 3.066, 10.836], [3.366, 1.736, 6.58], [7.773, 1.135, 8.792], [0.888, 9.844, 7.881], [4.173, 6.125, 11.589], [8.456, 7.984, 7.458], [6.737, 3.186, 5.981], [2.999, 1.968, 14.03], [7.561, 0.18, 10.08], [1.851, 8.677, 5.697], [3.991, 3.003, 20.321], [3.888, 2.087, 23.986], [5.973, 7.595, 19.709], [7.439, 3.382, 20.165], [5.333, 5.786, 19.192], [2.137, 0.938, 24.41], [7.599, 9.965, 18.537], [-0.184, 1.31, 17.218], [2.135, 10.004, 22.882], [5.64, 10.002, 22.881], [6.598, 0.291, 16.154], [3.888, 3.34, 22.404], [9.192, 9.897, 20.746], [5.64, 8.63, 24.351], [9.138, 8.629, 24.362], [7.399, 8.592, 22.399], [3.546, 6.702, 19.842], [2.135, 6.191, 24.411], [3.05, 9.588, 15.529], [3.888, 0.615, 22.595], [9.135, 4.749, 22.887], [7.387, 5.867, 22.591], [5.639, 0.938, 24.409], [2.128, 7.196, 16.792], [9.154, 5.929, 18.773], [3.887, 7.337, 23.982], [9.492, 3.132, 16.932], [0.379, 8.591, 22.399], [7.39, 3.342, 22.402], [0.737, 1.428, 19.632], [8.486, 7.452, 17.486], [5.893, 2.141, 20.092], [0.387, 0.618, 22.593], [2.134, 4.75, 22.889], [3.886, 5.864, 22.596], [0.295, 3.194, 20.334], [2.138, 4.068, 20.646], [5.639, 3.379, 24.357], [4.732, 6.302, 17.368], [7.39, 0.618, 22.59], [8.968, 2.081, 20.485], [9.144, 5.136, 16.852], [0.386, 3.34, 22.406], [2.133, 8.63, 24.35], [5.637, 6.189, 24.409], [7.39, 2.085, 23.984], [5.637, 4.751, 22.886], [3.893, 7.947, 16.424], [3.888, 8.59, 22.399], [4.166, 4.099, 18.706], [6.107, 8.133, 15.841], [7.654, 8.983, 16.662], [7.23, 5.006, 18.826], [0.067, 9.528, 18.565], [7.991, 2.411, 18.142], [7.389, 7.337, 23.982], [0.521, 6.693, 19.225], [9.133, 3.377, 24.36], [7.39, 8.831, 20.298], [0.229, 8.43, 20.189], [0.384, 7.338, 23.983], [0.185, 3.985, 18.444], [9.134, 6.186, 24.411], [9.138, 9.999, 22.884], [9.137, 0.934, 24.412], [0.385, 5.866, 22.595], [3.994, 8.6, 20.162], [3.461, 1.385, 19.359], [1.879, 8.175, 12.538], [9.387, 0.726, 19.003], [2.137, 3.38, 24.362], [0.386, 2.084, 23.988], [-0.195, 6.777, 15.146], [3.791, 1.869, 16.586], [0.783, 2.891, 13.526], [6.697, 8.078, 13.394], [9.188, 4.634, 20.646], [6.639, 5.268, 15.868], [8.805, 7.419, 20.178], [5.599, 9.852, 20.755], [1.676, 5.037, 14.542], [2.115, 9.299, 20.557], [2.003, 0.338, 17.837], [5.623, 4.549, 20.837], [4.04, 9.246, 18.201], [3.077, 10.078, 13.434], [2.249, 5.442, 18.215], [5.489, 0.919, 18.207], [9.731, 3.24, 14.997], [3.948, 6.772, 14.675], [7.885, 6.509, 14.062]]}, "run_times": ["melt and quench of 2 cells with the learned potential PET-MAD, 64 runs (163 atoms): 2,052 to 6,384 s each on 4 vCPUs (AMD EPYC, Intel Xeon).", "r²SCAN relaxation, 128 runs (163 atoms): 150 to 1,364 s each on 16 vCPUs (AMD EPYC, Intel Xeon).", "HSE06 single point, 4 runs (163 atoms): 572 to 714 s each on 16 vCPUs (AMD EPYC)."]}